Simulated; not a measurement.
{"formula": "Co3(AsO4)2", "space_group": "P2_1/c", "property": "relaxed structure and formation energy", "method": {"name": "r²SCAN+U (U = 2.3 eV on Co)", "program": "dft", "known_error": "On oxides and halides with a U in our tests, it missed measured formation enthalpies by 0.03 eV per atom and volumes by 1% on average. Its competing phases and elements may have used any of our builds. Put on one zero, their energies agreed within 0.13 meV per atom in nine of ten, but about one magnetic run in fifty ended in another state."}, "notes": ["A learned potential took the relaxation's first steps, and DFT finished it. No distortion of lower symmetry was looked for, except any that an order of spins or orbitals brings, so the crystal may be unstable against one.", "The hull is built from a list of measured and predicted phases of these elements, in the same method. Most of those were relaxed by a learned potential and then loosely by DFT, which in a few left the potential's cell as it was.", "The energies of the metals with a U, and of O₂, F₂ and Cl₂, each have a shift that is fitted to measured formation enthalpies.", "A label such as Co1 counts that element's sites, in the structure's order.", "The formation energy is relative to Co's fitted energy, black As (not its usual form) and O₂'s fitted energy.", "The relaxed crystal is itself among the listed phases, one from the Materials Project.", "Its gap is called direct or indirect in the zone of the magnetic cell, which is twice as large as the crystal's primitive cell and folds its bands.", "In our tests on oxides, the gap in r²SCAN with a U missed measured ones by 0.5 eV on average, and was about as often too wide as too narrow.", "r²SCAN+U can choose the wrong magnetic order, or give one to a crystal that really has none."], "caution": "Some of these results are doubtful; see the notes after them.", "values": {"formation_energy_eV_per_atom": -1.437, "energy_above_hull_meV_per_atom": 0, "band_gap_eV": 2.7, "gap_is_direct": true, "least_direct_gap_eV": 2.7, "density_g_per_cm3": 5.16, "volume_Å3_per_atom": 11.25, "magnetic_order": "antiferromagnetic", "kind_of_order_is_decided_in_this_method": true, "net_moment_μB_per_formula_unit": 0.0, "dimensions_of_bonding": 3, "is_polar": false, "nearest_neighbours_Å": {"As–O": 1.68, "Co–O": 2.0}, "neighbours": {"Co1, Co2 and Co3": "6 O at 2.00 to 2.28 Å [CoO₆ octahedron, uneven bonds, angles 74 to 105°]", "As1 and As2": "4 O at 1.68 to 1.74 Å [AsO₄ tetrahedron, angles 97 to 119°]", "O1, O2, O3, O4, O5 and O7": "1 As at 1.68 to 1.70 Å and 2 Co at 2.00 to 2.20 Å", "O6 and O8": "1 As at 1.73 to 1.74 Å and 3 Co at 2.09 to 2.28 Å"}, "shortest_distances_of_other_pairs_Å": {"Co–Co": 3.01}, "lowest_mixture_of_other_formulas": [{"formula": "Co7O2(AsO6)(AsO4)", "space_group": "Imma", "share_of_atoms": 0.538, "formation_energy_eV_per_atom": -1.394, "structure_is_from": "the Materials Project"}, {"formula": "CoAs2O6", "space_group": "P-31m", "share_of_atoms": 0.462, "formation_energy_eV_per_atom": -1.44, "structure_is_from": "the Materials Project"}], "energy_above_that_mixture_meV_per_atom": -22}, "measured": ["Measured: density 5.2 g/cm³ (single crystal, X-ray density, X-ray diffraction).", "Measured on Co3(AsO4)2 (phase not stated): formation enthalpy -1864.3 kJ/mol (298.15 K)."], "structure": {"cell": {"a": 5.835, "b": 9.711, "c": 10.34, "beta": 93.2}, "sites": [["Co", "4e", 0.1179, 0.1332, 0.4687], ["Co", "4e", 0.352, 0.1396, 0.2166], ["Co", "4e", 0.3541, 0.6224, 0.5578], ["As", "4e", 0.1287, 0.0538, 0.7967], ["As", "4e", 0.3649, 0.6557, 0.8812], ["O", "4e", 0.108, 0.0076, 0.1331], ["O", "4e", 0.1192, 0.0071, 0.6391], ["O", "4e", 0.1356, 0.2279, 0.8096], ["O", "4e", 0.1558, 0.729, 0.9655], ["O", "4e", 0.3652, 0.0175, 0.3816], ["O", "4e", 0.3734, 0.5131, 0.3767], ["O", "4e", 0.3824, 0.7219, 0.7304], ["O", "4e", 0.4022, 0.2419, 0.5467]], "relaxed_in": "r²SCAN+U (U = 2.3 eV on Co)", "before_relaxation": {"source": "a calculated one from the Materials Project", "space_group": "P2_1/c", "cell": {"a": 5.828, "b": 9.66, "c": 10.275, "beta": 93.44}, "sites": [["Co", "4e", 0.1107, 0.1343, 0.4638], ["Co", "4e", 0.3508, 0.1392, 0.216], ["Co", "4e", 0.3557, 0.6218, 0.5574], ["As", "4e", 0.1271, 0.0548, 0.795], ["As", "4e", 0.3678, 0.6552, 0.8812], ["O", "4e", 0.1097, 0.0069, 0.1329], ["O", "4e", 0.118, 0.0073, 0.6349], ["O", "4e", 0.1314, 0.2314, 0.8056], ["O", "4e", 0.1568, 0.731, 0.9655], ["O", "4e", 0.3673, 0.0202, 0.3813], ["O", "4e", 0.3735, 0.5124, 0.3759], ["O", "4e", 0.3856, 0.7221, 0.7282], ["O", "4e", 0.3971, 0.2432, 0.5473]]}}, "notes_on_the_results": {"notes": ["Through its 6 O, Co1 shares edges with 2 Co, and corners with 3 Co (Co–O–Co 117 to 128°) and 6 As. Through its 6 O, Co2 shares edges with 3 Co and 1 As, and corners with 2 Co (Co–O–Co 117 to 124°) and 4 As. Through its 6 O, Co3 shares edges with 3 Co and 1 As, and corners with 3 Co (Co–O–Co 124 to 128°) and 4 As. Through its 4 O, As1 shares corners with 9 Co. Through its 4 O, As2 shares edges with 2 Co, and corners with 5 Co.", "Another structure of this formula, one built by analogy with a form of Ni₃As₂O₈, in space group Cmce, lies 2 meV per atom above the crystal, which counts as a tie, and its volume is about 3% smaller.", "Occupations of the d shells' natural orbitals, out of 1 for each spin, with U = 2.3 eV on Co: Co1, majority 1.00 × 3, 0.99 × 2 and minority 0.99 × 2, 0.11, 0.09, 0.04; Co2, majority 1.00 × 3, 0.99 × 2 and minority 0.99 × 2, 0.12, 0.10, 0.04; Co3, majority 1.00 × 3, 0.99 × 2 and minority 0.99 × 2, 0.12, 0.10, 0.03.", "The electrons with a U may settle in several states, and this is the lowest that a search found in this cell."]}, "run_times": {"relaxation_and_ground_state": ["The learned potential PET-OMat, first guess at the structure, which DFT may not use (52 atoms): 14 s on 4 vCPUs (AMD EPYC).", "r²SCAN+U single point, 47 runs (spin-polarised): from 12 s to 2.9 min (both of those: 52 atoms, 12 k-points, light settings) on 16 vCPUs, summing to 29 min.", "r²SCAN+U single point, 22 runs (52 atoms): from 19 s (12 k-points, light settings) to 6.1 min (12 k-points, spin-polarised, light settings) on 4 vCPUs, summing to 33 min.", "r²SCAN+U single point, 6 runs (spin-polarised): from 4 s (52 atoms, 12 k-points, light settings) to 6 s (104 atoms, 36 k-points) on one H100 GPU, summing to 25 s.", "r²SCAN+U search for the lowest filling of the orbitals (52 atoms, 4 k-points, spin-polarised, light settings): 8.2 min on 16 vCPUs (Intel Xeon).", "r²SCAN+U search for the lowest filling of the orbitals (104 atoms, 2 k-points, spin-polarised, light settings): 9.9 min on 4 vCPUs (Intel Xeon).", "r²SCAN+U relaxation (52 atoms, 16 k-points, spin-polarised, 6 steps): 1.9 min on 4 vCPUs (AMD EPYC 9R45).", "r²SCAN+U single point with band energies, 2 runs (104 atoms, 36 k-points, spin-polarised): 7 s (bands at 22 k-points) and 10 s (bands at 56 k-points) on one H100 GPU.", "Together these used 13 vCPU-hours and 43 s of an H100."]}}